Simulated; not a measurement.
{"subject": "A step of wet etching: the Si–N bond of Si(NH₂)F₂–NH₂, attacked in water by H₃O⁺ (hydrolysis), with 3 further water molecules", "context": "The cluster is a free molecule that stands for one site of silicon nitride, with no lattice to hold it. The etchant is met in acid baths. Clusters and etchants are crossed systematically, so this needn't be a workable etch, and one step's rate isn't a film's etch rate.", "cluster_smiles": "N[Si:1](F)(F)[NH2:2]", "etchant_smiles": "[OH3+:3]", "numbered_atoms": "1 is the centre, 2 leaves it, and 3 or an atom like it attacks. Protons on N, O, S and halogens are free to move, so the names are of the starting forms.", "total_charge": 1, "method": {"search": "A learned potential (OrbMol-v2), with a correction for the solvent that we fitted to DFT, searched at random for the complexes, intermediates and saddles, with protons passing directly or by way of the other molecules. It kept only paths on which the named etchant breaks the named bond, though a water may bind the centre too, and which leave the cluster's other bonds whole. So an attack by another of the molecules, on another bond or on a capping group may be faster. Most of that search ran on a quicker network that we taught to copy the potential, which then refined the lowest. All structures are closed shells, so no path by way of radicals, or of the solid's own electrons and holes, was searched.", "structures_and_vibrations": "B3LYP-D4 in PySCF, in a C-PCM continuum of water with SMD's radii (but at least 2 Å for metals), then converged the lowest candidates, followed each saddle downhill to both its ends by relaxations in short steps, and gave the vibrations, by differences of its forces. Its basis is def2-SVP on H to F, and def2-TZVP on heavier atoms without the main groups' f functions, with diffuse functions on N, chalcogens and halogens. Every structure, vibration and energy here is from DFT or beyond. ", "energies": "Final energies are single points by PySCF, in the def2-TZVPD basis with density fitting, in SMD's continuum of water at 25 °C, with SMD18's radii for Br and I and at least 2 Å for each metal. Elements past Kr have def2's scalar-relativistic core potentials, and there is no other relativity, no spin–orbit coupling and no counterpoise correction. The second continuum is C-PCM, with 1.2 times the van der Waals radii (1.32 Å for H, and at least 2.4 Å for metals) and no surface tensions. The values in a vacuum are on the same structures. There most ions with two or more negative charges don't bind their last electrons, which only the basis holds in. CCSD(T) is a composite estimate of its basis limit in a vacuum, with ωB97M-V's solvation energy added: Hartree–Fock in quadruple zeta, MP2's correlation extrapolated from triple and quadruple zeta (both by PySCF), and Psi4's DLPNO-CCSD(T) less its local MP2 in triple zeta, with its normal cut-offs, but for a tight one on pairs and looser ones on triples. The bases are jun-cc-pV(n+d)Z for H, B to F and Al to Cl, cc-pwCVnZ for the d block, and aug-cc-pwCVnZ less its highest diffuse shell for the heavier p block, with core potentials from Cu on. The d block's outer cores and the heavier p block's d shells are correlated, and other cores are frozen. On 14 small reactions of ours, the local approximation was 0.014 eV (0.6% of their mean size) from canonical CCSD(T) on average, and at most 0.04 eV (3%), and bound every complex a little too weakly.", "charges_and_bond_orders": "Charges, Wiberg's bond orders (both in intrinsic atomic orbitals) and frontier levels are ωB97M-V's in SMD. Atoms are numbered by their lines in that point's own structure, and angles are in degrees.", "free_energies": "A free energy adds to each method's energy the zero-point and thermal terms of a rigid rotor and harmonic oscillator, with Grimme's free-rotor entropy for soft modes, at 1 mol/L. Each state is the lowest arrangement that was found for it, with no symmetry number or entropy of conformers, so values are for one bond. Changes of conformer and of hydrogen bonds, the moves of protons away from an intermediate's centre or within the reactants' and products' complexes, and a metal's uptake of water are all taken to be fast.", "barriers_and_rates": "The barrier is the largest rise in free energy along the path, from the separate reactants, their complex, or any intermediate that is reached before that rise's top. B3LYP-D4, with estimated thermal terms, judges which minima off the path are so reached. But where such a minimum seemed deep enough to raise the barrier, and its way in lay within about 30 kJ/mol of that top, ωB97M-V at 25 °C settles it for all methods. Every method's barrier is along the path that is lowest by ωB97M-V, which needn't be its own lowest. Rates are Eyring's, with no tunnelling or recrossing. The continuum is that of pure water at 25 °C at every temperature, which is a rough stand-in for a hot or concentrated bath, and its own entropy is counted in the energy. Bringing molecules together costs a gas's entropy here, so a barrier from the separate reactants probably grows too fast with temperature, by roughly 15 kJ/mol in 100 K, and these rates give no reliable activation energy."}, "known_errors": "These calculations missed their check against measurements, in every method. On 31 measured rates of molecules in water, ωB97M-V's barriers are 13 kJ/mol (17%) off on average, which is over a hundredfold in rate. It orders 49 of 53 clearly different pairs of molecules' rates rightly, but its differences are about as far off as the measured ones are large. Against 19 etch rates of Si, Ge and their compounds, each taken as one site's barrier, it's 27 kJ/mol (30%) off, and orders only 16 of 21 clear pairs rightly, so it doesn't predict selectivities. Its 22 activation energies are 30 kJ/mol (51%) too low on average. No molecule tested an oxidation, fluoride's attack on Si, or any bond of Si or Ge but Si–O, and nothing tested HfO₂, ZrO₂, a low-k film or any III–V compound but AlN. For Si–N bonds, ωB97M-V's barriers are 38 kJ/mol (40%) too low on average against six etch rates of silicon nitride, and they wrongly make it faster than silica in dilute HF. Water's own path also runs in such a bath, so a barrier above water's doesn't mean that this etchant slows the step. In our own tests, three new searches in place of the one, with an earlier and less thorough way of following them up, moved 102 barriers by 4 kJ/mol (6%) on average, 13 of them by over 10, and by at most 26. Converging and vibrating the structures again in a triple-zeta basis on every atom moved 21 smaller cases' barriers by 1.2 kJ/mol (1.4%) on average, and by at most 4. The forces leave out the grid's response. Adding it, on a finer grid, moved 34 structures' free energies by 0.3 kJ/mol on average (0.4% of a typical barrier), and by at most 3.", "separate_reactants": {"about": "The zero of every level is the cluster alone at 1 mol/L, and the etchant together with its waters at 1 mol/L, each in the continuum.", "cluster": {"centre": "Si2", "centre's_charge": 1.96, "centre's_neighbours": [{"atoms": "Si2–N3", "group": "NH₂, which leaves", "length_ang": 1.676, "bond_order": 0.88, "charge": -1.07, "hydrogen_bonds_accepted": 0}, {"atoms": "Si2–N1", "group": "NH₂", "length_ang": 1.676, "bond_order": 0.88, "charge": -1.07, "hydrogen_bonds_accepted": 0, "angle_from_the_leaving_atom": 113}, {"atoms": "Si2–F4", "group": "F", "length_ang": 1.619, "bond_order": 0.61, "charge": -0.59, "hydrogen_bonds_accepted": 0, "angle_from_the_leaving_atom": 105}, {"atoms": "Si2–F5", "group": "F", "length_ang": 1.619, "bond_order": 0.61, "charge": -0.59, "hydrogen_bonds_accepted": 0, "angle_from_the_leaving_atom": 116}], "highest_filled_eV": -10.347, "lowest_empty_eV": 0.839}, "etchant_with_its_waters": {"molecules": "H₃O⁺ + 3 H₂O", "highest_filled_eV": -12.24, "imaginary_modes_counted_as_real_per_cm": ["30i"]}}, "mechanism": "associative: the centre takes a new group, and the bond breaks afterwards", "lowest_path_found": [{"point": "the reactants' complex", "molecules": "SiH₅N₂F₂⁺ + 4 H₂O", "free_energy_at_25_C_kJ_per_mol": {"ωB97M-V": 31.8, "PBE0-D3(BJ)": 23.8, "r²SCAN-D4": 25.6, "LC-ωPBE-D3(BJ)": 32.7, "CCSD(T)": 31.1, "ωB97M-V in C-PCM": 25.9}, "energy_without_thermal_terms_by_ωB97M-V_kJ_per_mol": -35.7, "centre": "Si2", "centre's_charge": 2.04, "centre's_neighbours": [{"atoms": "Si2–N5", "group": "NH₂, which leaves", "length_ang": 1.673, "bond_order": 0.88, "charge": -1.05, "hydrogen_bonds_accepted": 1}, {"atoms": "Si2–N1", "group": "NH₃", "length_ang": 1.773, "bond_order": 0.63, "charge": -0.85, "hydrogen_bonds_accepted": 0, "angle_from_the_leaving_atom": 109}, {"atoms": "Si2–F3", "group": "F", "length_ang": 1.593, "bond_order": 0.66, "charge": -0.56, "hydrogen_bonds_accepted": 0, "angle_from_the_leaving_atom": 118}, {"atoms": "Si2–F4", "group": "F", "length_ang": 1.588, "bond_order": 0.67, "charge": -0.56, "hydrogen_bonds_accepted": 0, "angle_from_the_leaving_atom": 110}]}, {"point": "held point 1", "what": "No lower saddle was found for this part, in which Si2–O9 forms. In its place this is the structure relaxed with Si2–O9 held apart, from which DFT falls to the bonded side when it's let go.", "force_left_on_that_bond_eV_per_ang": 0.02, "free_energy_at_25_C_kJ_per_mol": {"ωB97M-V": 28.3, "PBE0-D3(BJ)": 25.4, "r²SCAN-D4": 25.4, "LC-ωPBE-D3(BJ)": 30.5, "CCSD(T)": 26.9, "ωB97M-V in C-PCM": 22.2}, "energy_without_thermal_terms_by_ωB97M-V_kJ_per_mol": -33.7, "note": "By ωB97M-V, with the thermal terms, it lies under a neighbouring minimum, and so is no barrier from that side.", "centre": "Si2", "centre's_charge": 2.03, "centre's_neighbours": [{"atoms": "Si2–N5", "group": "NH₃, which leaves", "length_ang": 1.794, "bond_order": 0.6, "charge": -0.84, "hydrogen_bonds_accepted": 0}, {"atoms": "Si2–N1", "group": "NH₂", "length_ang": 1.653, "bond_order": 0.93, "charge": -1.06, "hydrogen_bonds_accepted": 0, "angle_from_the_leaving_atom": 117}, {"atoms": "Si2–F3", "group": "F", "length_ang": 1.592, "bond_order": 0.66, "charge": -0.57, "hydrogen_bonds_accepted": 0, "angle_from_the_leaving_atom": 103}, {"atoms": "Si2–F4", "group": "F", "length_ang": 1.591, "bond_order": 0.67, "charge": -0.57, "hydrogen_bonds_accepted": 0, "angle_from_the_leaving_atom": 104}, {"atoms": "Si2–O9", "group": "OH₂", "length_ang": 3.369, "bond_order": 0, "charge": -0.77, "hydrogen_bonds_accepted": 1, "angle_from_the_leaving_atom": 77}]}, {"point": "intermediate 1", "what": "an adduct", "molecules": "SiH₇N₂OF₂⁺ + 3 H₂O", "free_energy_at_25_C_kJ_per_mol": {"ωB97M-V": -15.4, "PBE0-D3(BJ)": -15.6, "r²SCAN-D4": -21.7, "LC-ωPBE-D3(BJ)": -14.8, "CCSD(T)": -17.0, "ωB97M-V in C-PCM": -20.8}, "energy_without_thermal_terms_by_ωB97M-V_kJ_per_mol": -91.5, "note": "It's the same molecule as intermediate 6, but for its conformer and any protons away from the centre, with a like group named as the one that leaves. So no saddle need be crossed between them.", "centre": "Si2", "centre's_charge": 1.93, "centre's_neighbours": [{"atoms": "Si2–N5", "group": "NH₃, which leaves", "length_ang": 1.936, "bond_order": 0.47, "charge": -0.77, "hydrogen_bonds_accepted": 0}, {"atoms": "Si2–N1", "group": "NH₂", "length_ang": 1.685, "bond_order": 0.88, "charge": -1.05, "hydrogen_bonds_accepted": 0, "angle_from_the_leaving_atom": 92}, {"atoms": "Si2–F3", "group": "F", "length_ang": 1.635, "bond_order": 0.59, "charge": -0.6, "hydrogen_bonds_accepted": 0, "angle_from_the_leaving_atom": 88}, {"atoms": "Si2–F4", "group": "F", "length_ang": 1.631, "bond_order": 0.59, "charge": -0.6, "hydrogen_bonds_accepted": 0, "angle_from_the_leaving_atom": 88}, {"atoms": "Si2–O8", "group": "OH₂", "length_ang": 1.808, "bond_order": 0.48, "charge": -0.72, "hydrogen_bonds_accepted": 0, "angle_from_the_leaving_atom": 176}]}, {"point": "saddle 1", "what": "Between the two ends of its descents, H16 moves from O6 to O7.", "unstable_mode_per_cm": "396i", "that_mode_mostly_changes": ["O7–H16", "O6–H16"], "free_energy_at_25_C_kJ_per_mol": {"ωB97M-V": -15.3, "PBE0-D3(BJ)": -18.6, "r²SCAN-D4": -27.1, "LC-ωPBE-D3(BJ)": -18.2, "CCSD(T)": -13.5, "ωB97M-V in C-PCM": -13.6}, "energy_without_thermal_terms_by_ωB97M-V_kJ_per_mol": -80.8, "centre": "Si2", "centre's_charge": 1.92, "centre's_neighbours": [{"atoms": "Si2–N5", "group": "NH₃, which leaves", "length_ang": 1.96, "bond_order": 0.45, "charge": -0.77, "hydrogen_bonds_accepted": 0}, {"atoms": "Si2–N1", "group": "NH₂", "length_ang": 1.692, "bond_order": 0.87, "charge": -1.05, "hydrogen_bonds_accepted": 0, "angle_from_the_leaving_atom": 90}, {"atoms": "Si2–F3", "group": "F", "length_ang": 1.69, "bond_order": 0.51, "charge": -0.61, "hydrogen_bonds_accepted": 1, "angle_from_the_leaving_atom": 176}, {"atoms": "Si2–F4", "group": "F", "length_ang": 1.639, "bond_order": 0.58, "charge": -0.6, "hydrogen_bonds_accepted": 0, "angle_from_the_leaving_atom": 86}, {"atoms": "Si2–O6", "group": "OH₂", "length_ang": 1.704, "bond_order": 0.6, "charge": -0.78, "hydrogen_bonds_accepted": 0, "angle_from_the_leaving_atom": 89}], "other_changing_bonds": [{"atoms": "O6–H16", "length_ang": 1.167, "bond_order": 0.45}, {"atoms": "O7–H16", "length_ang": 1.251, "bond_order": 0.38}], "other_imaginary_modes_counted_as_real_per_cm": ["12i"]}, {"point": "intermediate 2", "what": "an adduct", "molecules": "SiH₆N₂OF₂ + H₃O⁺ + 2 H₂O", "free_energy_at_25_C_kJ_per_mol": {"ωB97M-V": -21.9, "PBE0-D3(BJ)": -28.5, "r²SCAN-D4": -33.4, "LC-ωPBE-D3(BJ)": -25.5, "CCSD(T)": -19.7, "ωB97M-V in C-PCM": -21.2}, "energy_without_thermal_terms_by_ωB97M-V_kJ_per_mol": -102.3, "note": "It's the same molecule as intermediate 3, but for its conformer and any protons away from the centre, with a like group named as the one that leaves. So no saddle need be crossed between them.", "centre": "Si2", "centre's_charge": 1.94, "centre's_neighbours": [{"atoms": "Si2–N5", "group": "NH₃, which leaves", "length_ang": 1.964, "bond_order": 0.43, "charge": -0.78, "hydrogen_bonds_accepted": 0}, {"atoms": "Si2–N1", "group": "NH₂", "length_ang": 1.749, "bond_order": 0.72, "charge": -0.99, "hydrogen_bonds_accepted": 1, "angle_from_the_leaving_atom": 89}, {"atoms": "Si2–F3", "group": "F", "length_ang": 1.683, "bond_order": 0.54, "charge": -0.63, "hydrogen_bonds_accepted": 0, "angle_from_the_leaving_atom": 178}, {"atoms": "Si2–F4", "group": "F", "length_ang": 1.636, "bond_order": 0.6, "charge": -0.6, "hydrogen_bonds_accepted": 0, "angle_from_the_leaving_atom": 87}, {"atoms": "Si2–O8", "group": "OH", "length_ang": 1.672, "bond_order": 0.7, "charge": -0.89, "hydrogen_bonds_accepted": 1, "angle_from_the_leaving_atom": 86}]}, {"point": "intermediate 3", "what": "an adduct", "molecules": "SiH₆N₂OF₂ + H₃O⁺ + 2 H₂O", "free_energy_at_25_C_kJ_per_mol": {"ωB97M-V": -22.9, "PBE0-D3(BJ)": -29.5, "r²SCAN-D4": -34.4, "LC-ωPBE-D3(BJ)": -26.6, "CCSD(T)": -20.6, "ωB97M-V in C-PCM": -21.5}, "energy_without_thermal_terms_by_ωB97M-V_kJ_per_mol": -102.6, "note": "It's the same molecule as intermediate 2, but for its conformer and any protons away from the centre, with a like group named as the one that leaves. So no saddle need be crossed between them.", "centre": "Si2", "centre's_charge": 1.94, "centre's_neighbours": [{"atoms": "Si2–N5", "group": "NH₂, which leaves", "length_ang": 1.749, "bond_order": 0.72, "charge": -0.99, "hydrogen_bonds_accepted": 1}, {"atoms": "Si2–N1", "group": "NH₃", "length_ang": 1.964, "bond_order": 0.43, "charge": -0.78, "hydrogen_bonds_accepted": 0, "angle_from_the_leaving_atom": 89}, {"atoms": "Si2–F3", "group": "F", "length_ang": 1.636, "bond_order": 0.6, "charge": -0.6, "hydrogen_bonds_accepted": 0, "angle_from_the_leaving_atom": 121}, {"atoms": "Si2–F4", "group": "F", "length_ang": 1.683, "bond_order": 0.54, "charge": -0.63, "hydrogen_bonds_accepted": 0, "angle_from_the_leaving_atom": 93}, {"atoms": "Si2–O8", "group": "OH", "length_ang": 1.672, "bond_order": 0.7, "charge": -0.89, "hydrogen_bonds_accepted": 1, "angle_from_the_leaving_atom": 121}], "imaginary_modes_counted_as_real_per_cm": ["53i"]}, {"point": "saddle 2", "what": "Between the two ends of its descents, H15 moves from O6 to N5.", "unstable_mode_per_cm": "650i", "that_mode_mostly_changes": ["N5–H15", "O6–H15"], "free_energy_at_25_C_kJ_per_mol": {"ωB97M-V": -28.0, "PBE0-D3(BJ)": -36.5, "r²SCAN-D4": -42.3, "LC-ωPBE-D3(BJ)": -33.4, "CCSD(T)": -25.5, "ωB97M-V in C-PCM": -28.7}, "energy_without_thermal_terms_by_ωB97M-V_kJ_per_mol": -99.7, "note": "By ωB97M-V, with the thermal terms, it lies under a neighbouring minimum, and so is no barrier from that side.", "centre": "Si2", "centre's_charge": 1.95, "centre's_neighbours": [{"atoms": "Si2–N5", "group": "NH₂, which leaves", "length_ang": 1.774, "bond_order": 0.66, "charge": -0.94, "hydrogen_bonds_accepted": 1}, {"atoms": "Si2–N1", "group": "NH₃", "length_ang": 1.959, "bond_order": 0.44, "charge": -0.78, "hydrogen_bonds_accepted": 0, "angle_from_the_leaving_atom": 89}, {"atoms": "Si2–F3", "group": "F", "length_ang": 1.632, "bond_order": 0.61, "charge": -0.59, "hydrogen_bonds_accepted": 0, "angle_from_the_leaving_atom": 119}, {"atoms": "Si2–F4", "group": "F", "length_ang": 1.678, "bond_order": 0.54, "charge": -0.63, "hydrogen_bonds_accepted": 0, "angle_from_the_leaving_atom": 93}, {"atoms": "Si2–O8", "group": "OH", "length_ang": 1.664, "bond_order": 0.72, "charge": -0.89, "hydrogen_bonds_accepted": 1, "angle_from_the_leaving_atom": 120}], "other_changing_bonds": [{"atoms": "N5–H15", "length_ang": 1.372, "bond_order": 0.36}, {"atoms": "O6–H15", "length_ang": 1.159, "bond_order": 0.48}], "other_imaginary_modes_counted_as_real_per_cm": ["19i"]}, {"point": "intermediate 4", "what": "an adduct", "molecules": "SiH₇N₂OF₂⁺ + 3 H₂O", "free_energy_at_25_C_kJ_per_mol": {"ωB97M-V": -69.8, "PBE0-D3(BJ)": -69.3, "r²SCAN-D4": -74.9, "LC-ωPBE-D3(BJ)": -69.1, "CCSD(T)": -74.1, "ωB97M-V in C-PCM": -75.7}, "energy_without_thermal_terms_by_ωB97M-V_kJ_per_mol": -152.0, "centre": "Si2", "centre's_charge": 1.97, "centre's_neighbours": [{"atoms": "Si2–N5", "group": "NH₃, which leaves", "length_ang": 1.898, "bond_order": 0.51, "charge": -0.78, "hydrogen_bonds_accepted": 0}, {"atoms": "Si2–N1", "group": "NH₃", "length_ang": 1.922, "bond_order": 0.48, "charge": -0.77, "hydrogen_bonds_accepted": 0, "angle_from_the_leaving_atom": 175}, {"atoms": "Si2–F3", "group": "F", "length_ang": 1.63, "bond_order": 0.59, "charge": -0.6, "hydrogen_bonds_accepted": 0, "angle_from_the_leaving_atom": 89}, {"atoms": "Si2–F4", "group": "F", "length_ang": 1.631, "bond_order": 0.59, "charge": -0.6, "hydrogen_bonds_accepted": 0, "angle_from_the_leaving_atom": 89}, {"atoms": "Si2–O9", "group": "OH", "length_ang": 1.625, "bond_order": 0.79, "charge": -0.93, "hydrogen_bonds_accepted": 0, "angle_from_the_leaving_atom": 96}]}, {"point": "saddle 3", "what": "Between the two ends of its descents, Si2–O8 forms.", "unstable_mode_per_cm": "98i", "that_mode_mostly_changes": ["Si2–O8"], "free_energy_at_25_C_kJ_per_mol": {"ωB97M-V": -49.6, "PBE0-D3(BJ)": -42.7, "r²SCAN-D4": -52.9, "LC-ωPBE-D3(BJ)": -46.1, "CCSD(T)": -48.8, "ωB97M-V in C-PCM": -51.1}, "energy_without_thermal_terms_by_ωB97M-V_kJ_per_mol": -136.5, "centre": "Si2", "centre's_charge": 1.93, "centre's_neighbours": [{"atoms": "Si2–N5", "group": "NH₃, which leaves", "length_ang": 1.915, "bond_order": 0.49, "charge": -0.76, "hydrogen_bonds_accepted": 0}, {"atoms": "Si2–N1", "group": "NH₃", "length_ang": 1.908, "bond_order": 0.49, "charge": -0.76, "hydrogen_bonds_accepted": 0, "angle_from_the_leaving_atom": 173}, {"atoms": "Si2–F3", "group": "F", "length_ang": 1.656, "bond_order": 0.56, "charge": -0.61, "hydrogen_bonds_accepted": 0, "angle_from_the_leaving_atom": 87}, {"atoms": "Si2–F4", "group": "F", "length_ang": 1.641, "bond_order": 0.57, "charge": -0.61, "hydrogen_bonds_accepted": 0, "angle_from_the_leaving_atom": 93}, {"atoms": "Si2–O6", "group": "OH", "length_ang": 1.651, "bond_order": 0.74, "charge": -0.94, "hydrogen_bonds_accepted": 0, "angle_from_the_leaving_atom": 94}, {"atoms": "Si2–O8", "group": "OH₂", "length_ang": 2.43, "bond_order": 0.16, "charge": -0.71, "hydrogen_bonds_accepted": 1, "angle_from_the_leaving_atom": 88}]}, {"point": "intermediate 5", "what": "an adduct", "molecules": "SiH₉N₂O₂F₂⁺ + 2 H₂O", "free_energy_at_25_C_kJ_per_mol": {"ωB97M-V": -76.5, "PBE0-D3(BJ)": -74.2, "r²SCAN-D4": -84.5, "LC-ωPBE-D3(BJ)": -79.8, "CCSD(T)": -74.4, "ωB97M-V in C-PCM": -79.7}, "energy_without_thermal_terms_by_ωB97M-V_kJ_per_mol": -166.3, "centre": "Si2", "centre's_charge": 1.91, "centre's_neighbours": [{"atoms": "Si2–N5", "group": "NH₃, which leaves", "length_ang": 1.93, "bond_order": 0.47, "charge": -0.76, "hydrogen_bonds_accepted": 0}, {"atoms": "Si2–N1", "group": "NH₃", "length_ang": 1.928, "bond_order": 0.47, "charge": -0.76, "hydrogen_bonds_accepted": 0, "angle_from_the_leaving_atom": 176}, {"atoms": "Si2–F3", "group": "F", "length_ang": 1.678, "bond_order": 0.53, "charge": -0.63, "hydrogen_bonds_accepted": 0, "angle_from_the_leaving_atom": 90}, {"atoms": "Si2–F4", "group": "F", "length_ang": 1.688, "bond_order": 0.52, "charge": -0.64, "hydrogen_bonds_accepted": 0, "angle_from_the_leaving_atom": 88}, {"atoms": "Si2–O6", "group": "OH₂", "length_ang": 1.852, "bond_order": 0.43, "charge": -0.71, "hydrogen_bonds_accepted": 0, "angle_from_the_leaving_atom": 91}, {"atoms": "Si2–O8", "group": "OH", "length_ang": 1.715, "bond_order": 0.6, "charge": -0.91, "hydrogen_bonds_accepted": 1, "angle_from_the_leaving_atom": 92}]}, {"point": "saddle 4", "what": "Between the two ends of its descents, Si2–N5 breaks and H22 moves from O6 to O9.", "unstable_mode_per_cm": "143i", "that_mode_mostly_changes": ["Si2–N5"], "free_energy_at_25_C_kJ_per_mol": {"ωB97M-V": -18.0, "PBE0-D3(BJ)": -14.4, "r²SCAN-D4": -27.4, "LC-ωPBE-D3(BJ)": -15.0, "CCSD(T)": -12.9, "ωB97M-V in C-PCM": -12.3}, "energy_without_thermal_terms_by_ωB97M-V_kJ_per_mol": -96.7, "centre": "Si2", "centre's_charge": 1.96, "centre's_neighbours": [{"atoms": "Si2–N5", "group": "NH₃, which leaves", "length_ang": 2.919, "bond_order": 0.08, "charge": -0.85, "hydrogen_bonds_accepted": 0}, {"atoms": "Si2–N1", "group": "NH₃", "length_ang": 1.891, "bond_order": 0.5, "charge": -0.77, "hydrogen_bonds_accepted": 0, "angle_from_the_leaving_atom": 72}, {"atoms": "Si2–F3", "group": "F", "length_ang": 1.687, "bond_order": 0.51, "charge": -0.61, "hydrogen_bonds_accepted": 1, "angle_from_the_leaving_atom": 81}, {"atoms": "Si2–F4", "group": "F", "length_ang": 1.67, "bond_order": 0.54, "charge": -0.63, "hydrogen_bonds_accepted": 0, "angle_from_the_leaving_atom": 83}, {"atoms": "Si2–O6", "group": "OH", "length_ang": 1.708, "bond_order": 0.64, "charge": -0.82, "hydrogen_bonds_accepted": 1, "angle_from_the_leaving_atom": 75}, {"atoms": "Si2–O8", "group": "OH", "length_ang": 1.655, "bond_order": 0.72, "charge": -0.92, "hydrogen_bonds_accepted": 0, "angle_from_the_leaving_atom": 175}], "other_changing_bonds": [{"atoms": "O6–H22", "length_ang": 1.435, "bond_order": 0.23}, {"atoms": "O9–H22", "length_ang": 1.059, "bond_order": 0.59}]}, {"point": "the products' complex", "molecules": "SiH₅NO₂F₂ + NH₄⁺ + 2 H₂O", "free_energy_at_25_C_kJ_per_mol": {"ωB97M-V": -112.4, "PBE0-D3(BJ)": -112.8, "r²SCAN-D4": -119.4, "LC-ωPBE-D3(BJ)": -112.8, "CCSD(T)": -113.7, "ωB97M-V in C-PCM": -123.2}, "energy_without_thermal_terms_by_ωB97M-V_kJ_per_mol": -198.2, "centre": "Si2", "centre's_charge": 1.97, "centre's_neighbours": [{"atoms": "Si2–N5", "group": "NH₄, which leaves", "length_ang": 4.091, "bond_order": 0, "charge": -0.61, "hydrogen_bonds_accepted": 0}, {"atoms": "Si2–N1", "group": "NH₃", "length_ang": 1.931, "bond_order": 0.45, "charge": -0.78, "hydrogen_bonds_accepted": 0}, {"atoms": "Si2–F3", "group": "F", "length_ang": 1.638, "bond_order": 0.59, "charge": -0.6, "hydrogen_bonds_accepted": 0}, {"atoms": "Si2–F4", "group": "F", "length_ang": 1.69, "bond_order": 0.54, "charge": -0.64, "hydrogen_bonds_accepted": 0}, {"atoms": "Si2–O6", "group": "OH", "length_ang": 1.666, "bond_order": 0.7, "charge": -0.89, "hydrogen_bonds_accepted": 1}, {"atoms": "Si2–O8", "group": "OH", "length_ang": 1.668, "bond_order": 0.7, "charge": -0.89, "hydrogen_bonds_accepted": 1}]}], "barrier": {"at_25_C_kJ_per_mol": {"ωB97M-V": 58.5, "PBE0-D3(BJ)": 59.8, "r²SCAN-D4": 57.0, "LC-ωPBE-D3(BJ)": 64.7, "CCSD(T)": 61.5, "ωB97M-V in C-PCM": 67.5}, "range_over_the_methods_kJ_per_mol": 10.5, "that_range_as_percent_of_ωB97M-V's_barrier": 18, "by_ωB97M-V_it_runs": "from intermediate 5 to saddle 4", "its_parts_by_ωB97M-V_kJ_per_mol": {"energy_in_a_vacuum": 82.1, "the_continuum": -12.5, "zero_point_energy": -10.0, "thermal_enthalpy": 0.7, "minus_T_times_entropy": -1.8}, "the_same_rise_by_the_structures'_B3LYP-D4_kJ_per_mol": 58.9}, "rates": [{"celsius": 25, "barrier_by_ωB97M-V_kJ_per_mol": 58.5, "log10_of_the_rate_per_second_with_1_mol_per_L_of_etchant": {"ωB97M-V": 2.5, "PBE0-D3(BJ)": 2.3, "r²SCAN-D4": 2.8, "LC-ωPBE-D3(BJ)": 1.5, "CCSD(T)": 2.0, "ωB97M-V in C-PCM": 1.0}}, {"celsius": 80, "barrier_by_ωB97M-V_kJ_per_mol": 58.1, "log10_of_the_rate_per_second_with_1_mol_per_L_of_etchant": {"ωB97M-V": 4.3, "PBE0-D3(BJ)": 4.1, "r²SCAN-D4": 4.5, "LC-ωPBE-D3(BJ)": 3.3, "CCSD(T)": 3.6, "ωB97M-V in C-PCM": 2.9}}, {"celsius": 160, "barrier_by_ωB97M-V_kJ_per_mol": 57.6, "log10_of_the_rate_per_second_with_1_mol_per_L_of_etchant": {"ωB97M-V": 6.0, "PBE0-D3(BJ)": 5.8, "r²SCAN-D4": 6.2, "LC-ωPBE-D3(BJ)": 5.3, "CCSD(T)": 5.2, "ωB97M-V in C-PCM": 4.9}}], "another_path": {"mechanism": "associative: the centre takes a new group, and the bond breaks afterwards", "points": ["the reactants' complex", "held point 1", "intermediate 1", "saddle 1", "intermediate 2", "intermediate 3", "saddle 2", "intermediate 4", {"point": "saddle 5", "what": "Between the two ends of its descents, Si2–N5 breaks and H10 moves from N1 to N5.", "unstable_mode_per_cm": "155i", "that_mode_mostly_changes": ["N5–H10", "Si2–N5"], "free_energy_at_25_C_kJ_per_mol": {"ωB97M-V": -5.7, "PBE0-D3(BJ)": -7.4, "r²SCAN-D4": -13.7, "LC-ωPBE-D3(BJ)": -1.6, "CCSD(T)": -6.9, "ωB97M-V in C-PCM": -14.3}, "energy_without_thermal_terms_by_ωB97M-V_kJ_per_mol": -71.8, "centre": "Si2", "centre's_charge": 2.05, "centre's_neighbours": [{"atoms": "Si2–N5", "group": "NH₃, which leaves", "length_ang": 2.962, "bond_order": 0.07, "charge": -0.87, "hydrogen_bonds_accepted": 0}, {"atoms": "Si2–N1", "group": "NH₃", "length_ang": 1.788, "bond_order": 0.59, "charge": -0.83, "hydrogen_bonds_accepted": 0, "angle_from_the_leaving_atom": 71}, {"atoms": "Si2–F3", "group": "F", "length_ang": 1.599, "bond_order": 0.64, "charge": -0.58, "hydrogen_bonds_accepted": 0, "angle_from_the_leaving_atom": 171}, {"atoms": "Si2–F4", "group": "F", "length_ang": 1.589, "bond_order": 0.66, "charge": -0.56, "hydrogen_bonds_accepted": 0, "angle_from_the_leaving_atom": 73}, {"atoms": "Si2–O9", "group": "OH", "length_ang": 1.574, "bond_order": 0.91, "charge": -0.93, "hydrogen_bonds_accepted": 0, "angle_from_the_leaving_atom": 81}], "other_changing_bonds": [{"atoms": "N5–H10", "length_ang": 2.179, "bond_order": 0}]}, "the products' complex"], "barrier_at_25_C_kJ_per_mol": {"ωB97M-V": 70.8, "PBE0-D3(BJ)": 66.8, "r²SCAN-D4": 70.8, "LC-ωPBE-D3(BJ)": 78.1, "CCSD(T)": 67.6, "ωB97M-V in C-PCM": 65.4}}, "a_third_path": {"mechanism": "associative: the centre takes a new group, and the bond breaks afterwards", "points": ["the reactants' complex", {"point": "saddle 6", "what": "Between the two ends of its descents, Si2–O8 forms.", "unstable_mode_per_cm": "36i", "that_mode_mostly_changes": ["Si2–O8"], "free_energy_at_25_C_kJ_per_mol": {"ωB97M-V": 32.7, "PBE0-D3(BJ)": 29.4, "r²SCAN-D4": 29.2, "LC-ωPBE-D3(BJ)": 36.4, "CCSD(T)": 32.0, "ωB97M-V in C-PCM": 25.3}, "energy_without_thermal_terms_by_ωB97M-V_kJ_per_mol": -36.7, "centre": "Si2", "centre's_charge": 2.02, "centre's_neighbours": [{"atoms": "Si2–N5", "group": "NH₂, which leaves", "length_ang": 1.673, "bond_order": 0.88, "charge": -1.04, "hydrogen_bonds_accepted": 1}, {"atoms": "Si2–N1", "group": "NH₃", "length_ang": 1.786, "bond_order": 0.61, "charge": -0.83, "hydrogen_bonds_accepted": 0, "angle_from_the_leaving_atom": 114}, {"atoms": "Si2–F3", "group": "F", "length_ang": 1.591, "bond_order": 0.66, "charge": -0.56, "hydrogen_bonds_accepted": 0, "angle_from_the_leaving_atom": 118}, {"atoms": "Si2–F4", "group": "F", "length_ang": 1.592, "bond_order": 0.66, "charge": -0.57, "hydrogen_bonds_accepted": 0, "angle_from_the_leaving_atom": 109}, {"atoms": "Si2–O8", "group": "OH₂", "length_ang": 2.945, "bond_order": 0.05, "charge": -0.8, "hydrogen_bonds_accepted": 1, "angle_from_the_leaving_atom": 74}]}, {"point": "intermediate 6", "what": "an adduct", "molecules": "SiH₇N₂OF₂⁺ + 3 H₂O", "free_energy_at_25_C_kJ_per_mol": {"ωB97M-V": -14.5, "PBE0-D3(BJ)": -15.2, "r²SCAN-D4": -20.5, "LC-ωPBE-D3(BJ)": -14.6, "CCSD(T)": -15.9, "ωB97M-V in C-PCM": -18.4}, "energy_without_thermal_terms_by_ωB97M-V_kJ_per_mol": -89.3, "note": "It's the same molecule as intermediate 1, but for its conformer and any protons away from the centre, with a like group named as the one that leaves. So no saddle need be crossed between them.", "centre": "Si2", "centre's_charge": 1.93, "centre's_neighbours": [{"atoms": "Si2–N5", "group": "NH₂, which leaves", "length_ang": 1.686, "bond_order": 0.88, "charge": -1.05, "hydrogen_bonds_accepted": 0}, {"atoms": "Si2–N1", "group": "NH₃", "length_ang": 1.931, "bond_order": 0.47, "charge": -0.77, "hydrogen_bonds_accepted": 0, "angle_from_the_leaving_atom": 92}, {"atoms": "Si2–F3", "group": "F", "length_ang": 1.63, "bond_order": 0.59, "charge": -0.6, "hydrogen_bonds_accepted": 0, "angle_from_the_leaving_atom": 124}, {"atoms": "Si2–F4", "group": "F", "length_ang": 1.63, "bond_order": 0.59, "charge": -0.6, "hydrogen_bonds_accepted": 0, "angle_from_the_leaving_atom": 123}, {"atoms": "Si2–O8", "group": "OH₂", "length_ang": 1.816, "bond_order": 0.47, "charge": -0.72, "hydrogen_bonds_accepted": 0, "angle_from_the_leaving_atom": 94}], "imaginary_modes_counted_as_real_per_cm": ["12i"]}, {"point": "saddle 7", "what": "Between the two ends of its descents, H19 moves from O8 to O6.", "unstable_mode_per_cm": "490i", "that_mode_mostly_changes": ["O8–H19", "O6–H19"], "free_energy_at_25_C_kJ_per_mol": {"ωB97M-V": -14.6, "PBE0-D3(BJ)": -17.6, "r²SCAN-D4": -24.4, "LC-ωPBE-D3(BJ)": -17.8, "CCSD(T)": -12.6, "ωB97M-V in C-PCM": -13.1}, "energy_without_thermal_terms_by_ωB97M-V_kJ_per_mol": -79.9, "note": "By ωB97M-V, with the thermal terms, it lies under a neighbouring minimum, and so is no barrier from that side.", "centre": "Si2", "centre's_charge": 1.92, "centre's_neighbours": [{"atoms": "Si2–N5", "group": "NH₂, which leaves", "length_ang": 1.696, "bond_order": 0.86, "charge": -1.05, "hydrogen_bonds_accepted": 0}, {"atoms": "Si2–N1", "group": "NH₃", "length_ang": 1.955, "bond_order": 0.45, "charge": -0.78, "hydrogen_bonds_accepted": 0, "angle_from_the_leaving_atom": 90}, {"atoms": "Si2–F3", "group": "F", "length_ang": 1.682, "bond_order": 0.53, "charge": -0.64, "hydrogen_bonds_accepted": 0, "angle_from_the_leaving_atom": 94}, {"atoms": "Si2–F4", "group": "F", "length_ang": 1.644, "bond_order": 0.58, "charge": -0.61, "hydrogen_bonds_accepted": 0, "angle_from_the_leaving_atom": 123}, {"atoms": "Si2–O8", "group": "OH", "length_ang": 1.705, "bond_order": 0.61, "charge": -0.8, "hydrogen_bonds_accepted": 1, "angle_from_the_leaving_atom": 125}], "other_changing_bonds": [{"atoms": "O6–H19", "length_ang": 1.199, "bond_order": 0.42}, {"atoms": "O8–H19", "length_ang": 1.212, "bond_order": 0.41}]}, "intermediate 3", "saddle 2", "intermediate 4", "saddle 5", "the products' complex"], "barrier_at_25_C_kJ_per_mol": {"ωB97M-V": 70.8, "PBE0-D3(BJ)": 66.8, "r²SCAN-D4": 70.8, "LC-ωPBE-D3(BJ)": 78.1, "CCSD(T)": 67.6, "ωB97M-V in C-PCM": 65.4}}, "net_reaction": {"about": "That bond's reaction with the neutral reagent, between separate molecules in the continuum with no explicit water, each at 1 mol/L but for water, which is pure. Against eight measured equilibria, ωB97M-V's net reactions are 28 kJ/mol (109%) too favourable for the four in which HF replaces a borate's OH, and 6 (47%) off on average for the rest.", "smiles": "N[Si](N)(F)F + O >> N + N[Si](O)(F)F", "free_energy_at_25_C_kJ_per_mol": {"ωB97M-V": -37.9, "PBE0-D3(BJ)": -35.7, "r²SCAN-D4": -40.7, "LC-ωPBE-D3(BJ)": -34.4, "CCSD(T)": -38.5, "ωB97M-V in C-PCM": -43.6}, "energy_without_thermal_terms_by_ωB97M-V_kJ_per_mol": -27.9}, "other_saddles_or_held_points": {"about": "These are the structures' own B3LYP-D4 energies, with no thermal terms, above the reactants' complex. None is on the paths above.", "list": [{"between": ["the products' complex", "intermediate 2"], "is_a_saddle": true, "energy_kJ_per_mol": -7.6, "changing_bonds_ang": ["Si–N 2.92", "N–H 2.16"]}]}, "starts_in_the_search": 8331, "doubts": ["Some of these results are doubtful; see the notes after them."], "series": ["Si–NH₂, with NH₂ or F on the centre, in which what changes is the number of F groups on the centre", "Si(NH₂)F₂–NH₂ with each etchant"], "structures_ang": {"the separate cluster": ["N -0.305 1.203 0.773", "Si 0.489 -0.055 0.002", "N -0.561 -1.105 -0.774", "F 1.579 0.360 -1.120", "F 1.455 -0.704 1.128", "H -1.067 1.712 0.331", "H 0.102 1.713 1.554", "H -1.418 -1.436 -0.336", "H -0.275 -1.687 -1.558"], "the reactants' complex": ["N -1.729 -0.024 0.151", "Si -1.487 -1.132 -1.212", "F -2.534 -2.308 -0.968", "F -1.955 -0.397 -2.540", "N 0.134 -1.533 -1.313", "O 1.719 0.938 -0.918", "O -0.585 2.389 -0.521", "O -0.169 -0.951 2.160", "O 2.084 0.521 1.788", "H -2.714 0.078 0.434", "H -1.181 -0.361 1.010", "H 0.578 -1.991 -0.514", "H 0.493 -1.924 -2.187", "H 0.321 2.037 -0.686", "H 2.422 1.112 -1.562", "H 1.288 0.103 -1.202", "H -1.354 0.949 -0.063", "H -0.491 3.006 0.221", "H -0.495 -0.803 3.060", "H 0.675 -0.430 2.091", "H 2.074 0.682 0.815", "H 2.907 0.037 1.957"], "held point 1": ["N -2.287 0.377 0.064", "Si -1.428 0.423 1.476", "F -1.433 -0.948 2.285", "F -1.992 1.561 2.435", "N 0.321 0.793 1.339", "O 0.039 0.217 -2.619", "O 0.705 2.251 -0.945", "O 1.820 -1.574 0.924", "O -0.330 -1.805 -0.800", "H 0.910 -0.069 1.218", "H -2.062 -0.304 -0.660", "H 0.692 1.278 2.169", "H 0.525 1.411 0.494", "H 0.522 1.546 -1.621", "H -0.066 -0.560 -2.017", "H 0.718 -0.045 -3.259", "H -2.845 1.163 -0.263", "H 1.622 2.526 -1.100", "H 1.901 -2.169 1.687", "H 2.722 -1.474 0.579", "H 0.481 -1.903 -0.255", "H -0.533 -2.694 -1.130"], "intermediate 1": ["N 1.736 1.625 -0.938", "Si 0.092 1.505 -0.590", "F -0.510 1.430 0.928", "F -1.115 1.496 -1.687", "N -0.096 3.429 -0.493", "O 1.453 -1.635 1.058", "O -2.012 -1.653 -0.378", "O 0.147 -0.299 -0.700", "O -0.817 -3.105 1.663", "H 2.315 0.819 -1.158", "H 2.252 2.499 -0.980", "H -1.055 3.703 -0.252", "H 0.511 3.853 0.219", "H 2.152 -2.209 0.707", "H 0.729 -2.242 1.346", "H 0.749 -0.798 -0.036", "H -2.267 -2.226 -1.117", "H -1.694 -2.260 0.333", "H -0.744 -0.801 -0.664", "H 0.123 3.897 -1.380", "H -1.185 -2.958 2.550", "H -0.764 -4.070 1.571"], "saddle 1": ["N 0.734 1.913 1.133", "Si -0.427 0.712 0.868", "F -1.143 1.549 -0.414", "F -1.857 0.656 1.667", "N 0.299 -0.339 2.355", "O -0.203 -0.643 -0.142", "O -0.453 -0.752 -2.543", "O 0.924 -2.895 0.438", "O -0.301 1.832 -3.039", "H 0.775 2.754 0.565", "H 1.458 1.886 1.846", "H 0.255 0.194 3.230", "H -0.228 -1.203 2.524", "H 0.242 -1.508 0.147", "H 1.279 -0.614 2.230", "H -0.361 -0.677 -1.297", "H -1.324 -1.109 -2.784", "H -0.425 0.194 -2.884", "H 0.487 -3.399 1.144", "H 1.847 -2.809 0.728", "H -0.953 2.234 -3.635", "H -0.625 2.022 -2.136"], "intermediate 2": ["N -0.435 0.786 -1.356", "Si 1.165 0.081 -1.415", "F 1.917 1.549 -1.083", "F 1.959 -0.067 -2.838", "N 0.358 -1.664 -1.818", "O -1.551 0.347 1.004", "O 0.011 -1.514 1.854", "O 1.825 -0.674 -0.078", "O -1.292 2.494 2.436", "H -1.150 0.391 -1.969", "H -0.456 1.802 -1.452", "H 1.075 -2.391 -1.904", "H -0.289 -1.983 -1.088", "H -0.999 -0.416 1.411", "H -1.437 1.172 1.589", "H -1.112 0.547 0.072", "H 0.731 -1.368 1.197", "H -0.312 -2.414 1.692", "H 2.427 -0.117 0.439", "H -0.166 -1.669 -2.700", "H -1.874 2.506 3.213", "H -0.395 2.603 2.793"], "intermediate 3": ["N -0.961 -1.279 -1.878", "Si -0.383 -1.799 -0.075", "F -0.973 -3.286 -0.422", "F 0.144 -2.304 1.442", "N -1.420 -0.562 0.596", "O -0.237 1.798 0.447", "O 0.820 2.332 2.754", "O 1.160 -1.430 -0.602", "O 1.593 1.235 -1.278", "H -0.481 -1.836 -2.593", "H -0.756 -0.297 -2.093", "H 1.859 -1.607 0.046", "H -1.634 -0.677 1.588", "H 0.204 2.015 1.340", "H -0.708 0.864 0.536", "H -1.966 -1.414 -2.034", "H 1.707 1.952 2.863", "H -2.290 -0.353 0.104", "H 1.535 0.256 -1.191", "H 0.938 3.286 2.899", "H 1.350 1.432 -2.196", "H 0.500 1.672 -0.253"], "saddle 2": ["N 0.502 -1.721 0.587", "Si -0.846 -1.644 -0.831", "F -1.224 -3.178 -0.425", "F -1.988 -1.626 -2.060", "N -1.626 -0.305 0.032", "O -0.298 1.844 -0.128", "O 0.080 2.621 2.374", "O 0.428 -1.339 -1.859", "O 1.889 1.000 -1.339", "H 1.197 -2.449 0.392", "H 0.110 -1.939 1.510", "H 1.538 0.110 -1.566", "H -1.702 -0.426 1.047", "H -0.118 2.154 0.810", "H -0.910 0.861 -0.068", "H 1.025 -0.843 0.687", "H 0.858 2.211 2.784", "H -2.564 -0.091 -0.317", "H 0.188 -1.259 -2.795", "H 0.225 3.577 2.469", "H 2.648 0.836 -0.758", "H 0.588 1.607 -0.546"], "intermediate 4": ["N 1.162 1.146 -2.883", "Si 0.371 1.027 -1.136", "F 1.608 1.928 -0.574", "F -0.906 1.856 -1.720", "N -0.426 1.083 0.585", "O -0.330 -2.199 0.791", "O 0.976 -0.609 2.593", "O -2.699 -0.771 0.529", "O 0.461 -0.593 -1.226", "H 1.276 2.114 -3.205", "H 2.094 0.716 -2.914", "H -0.599 2.045 0.898", "H 0.153 0.631 1.314", "H -0.083 -3.136 0.754", "H -1.339 0.589 0.602", "H -2.006 -1.450 0.680", "H 0.169 -1.803 1.544", "H 0.689 -0.556 3.519", "H 0.161 -1.196 -0.496", "H -3.275 -0.819 1.307", "H 1.944 -0.668 2.633", "H 0.599 0.665 -3.593"], "saddle 3": ["N 1.919 1.870 0.738", "Si 0.753 0.387 1.023", "F -0.279 1.437 1.781", "F 1.611 -0.132 2.321", "N -0.591 -0.955 1.266", "O 1.436 -0.371 -0.275", "O -2.270 -0.868 -1.313", "O -0.615 1.303 -0.764", "O 0.085 -2.235 -1.728", "H 1.990 2.480 1.560", "H 1.609 2.462 -0.040", "H -1.051 -0.860 2.178", "H -1.337 -0.937 0.557", "H 2.869 1.561 0.506", "H -0.102 1.463 -1.573", "H -1.885 0.034 -1.308", "H 0.956 -1.086 -0.763", "H -3.071 -0.822 -1.855", "H -0.192 -1.900 1.233", "H 0.036 -3.112 -1.317", "H -1.041 2.151 -0.555", "H -0.829 -1.871 -1.669"], "intermediate 5": ["N 2.384 -0.884 -0.375", "Si 0.977 0.420 -0.560", "F 1.397 0.633 -2.170", "F 2.070 1.593 -0.033", "N -0.349 1.812 -0.730", "O 0.567 0.209 1.234", "O -2.827 -0.631 -0.179", "O -0.193 -0.796 -0.864", "O -1.630 -0.541 2.221", "H 2.383 -1.329 0.548", "H 3.314 -0.471 -0.503", "H -0.974 1.635 -1.523", "H -0.951 1.903 0.095", "H 2.298 -1.640 -1.063", "H 0.946 0.863 1.842", "H -3.283 -1.449 -0.430", "H -0.337 -0.136 1.625", "H -1.906 -0.723 -0.531", "H 0.076 2.732 -0.886", "H -1.572 -1.421 2.625", "H -0.169 -1.135 -1.770", "H -2.221 -0.645 1.427"], "saddle 4": ["N -0.519 -2.075 1.086", "Si -1.230 -0.803 -0.119", "F 0.229 -0.954 -0.952", "F -2.385 -0.501 1.049", "N 0.495 0.618 1.758", "O -1.282 0.831 -0.612", "O 2.484 0.616 -1.225", "O -2.192 -1.724 -1.102", "O 0.598 2.293 -1.349", "H 0.056 -1.563 1.767", "H 0.082 -2.770 0.630", "H 0.954 0.437 2.655", "H 1.223 0.961 1.128", "H -1.247 -2.577 1.604", "H -1.981 1.356 -0.191", "H 1.906 -0.150 -1.034", "H 3.054 0.715 -0.445", "H 0.462 2.575 -2.271", "H -0.141 1.402 1.917", "H 1.440 1.681 -1.316", "H -1.786 -2.049 -1.918", "H -0.218 1.683 -1.061"], "the products' complex": ["N 0.401 -0.519 -1.474", "Si -1.101 0.693 -1.526", "F -1.044 0.558 -3.157", "F -2.416 1.749 -1.631", "N 1.635 1.466 1.415", "O -1.965 -0.449 -0.673", "O 1.335 -1.295 1.282", "O -0.122 1.831 -0.801", "O -1.271 -1.980 1.538", "H 1.206 -0.136 -1.981", "H 0.176 -1.411 -1.926", "H 1.026 1.706 0.604", "H 1.273 1.907 2.268", "H 0.738 -0.753 -0.525", "H -2.891 -0.210 -0.509", "H 0.430 -1.653 1.474", "H 1.959 -2.018 1.442", "H 1.625 0.423 1.515", "H 2.591 1.796 1.245", "H -1.493 -2.908 1.366", "H -0.541 2.697 -0.674", "H -1.548 -1.494 0.727"], "saddle 5": ["N 1.320 1.360 0.373", "Si 1.622 0.720 -1.269", "F 1.943 2.050 -2.098", "F 3.015 -0.045 -1.260", "N 1.324 -1.561 0.597", "O -1.331 -1.633 -1.078", "O -1.280 2.122 0.642", "O -2.232 -0.419 1.215", "O 0.397 0.013 -1.960", "H 1.406 0.572 1.035", "H 1.963 2.111 0.661", "H 0.492 -1.759 1.159", "H 2.130 -1.814 1.173", "H -2.068 -1.692 -1.706", "H 1.307 -2.232 -0.174", "H -1.716 -1.246 -0.253", "H -0.272 -0.668 -1.580", "H -1.703 1.253 0.841", "H -1.787 -0.768 2.005", "H -3.180 -0.500 1.405", "H -1.669 2.408 -0.199", "H 0.319 1.728 0.470"], "saddle 6": ["N -1.804 0.249 0.126", "Si -1.450 -1.191 -0.869", "F -2.262 -2.359 -0.158", "F -2.182 -0.907 -2.255", "N 0.179 -1.432 -1.164", "O 1.736 1.042 -0.821", "O -0.583 2.503 -0.844", "O -0.164 -1.219 1.780", "O 2.069 0.362 1.851", "H -2.812 0.419 0.252", "H -1.386 0.071 1.063", "H 0.745 -1.874 -0.439", "H 0.454 -1.749 -2.096", "H 0.338 2.146 -0.863", "H 2.472 1.162 -1.441", "H 1.285 0.213 -1.095", "H -1.373 1.151 -0.250", "H -0.567 3.227 -0.200", "H -0.354 -1.642 2.630", "H 0.676 -0.710 1.906", "H 2.076 0.639 0.905", "H 2.909 -0.103 1.984"], "intermediate 6": ["N -2.423 -1.828 -1.608", "Si -0.852 -1.176 -0.693", "F 0.050 -1.812 -1.893", "F -1.169 -2.241 0.500", "N -1.423 0.410 -0.697", "O 0.584 0.468 2.491", "O 2.066 2.499 1.182", "O 0.690 -0.740 0.162", "O 2.385 0.825 -0.924", "H -2.550 -1.400 -2.532", "H -3.288 -1.657 -1.082", "H -2.314 0.701 -1.092", "H -0.901 1.187 -0.303", "H -2.377 -2.841 -1.763", "H 2.861 2.745 1.679", "H -0.307 0.716 2.789", "H 1.587 1.864 1.758", "H 2.355 1.532 -0.226", "H 1.369 -0.149 -0.343", "H 0.612 -0.348 1.086", "H 0.987 0.004 3.243", "H 2.056 1.243 -1.735"], "saddle 7": ["N -1.489 0.116 0.992", "Si -1.163 0.573 -0.880", "F -0.911 0.861 -2.518", "F -2.648 -0.066 -1.182", "N -0.930 2.197 -0.450", "O 1.383 -1.543 0.908", "O 1.329 -1.252 -3.083", "O 0.055 -0.620 -0.879", "O 0.989 0.325 2.721", "H -1.705 -0.880 1.110", "H -0.700 0.321 1.624", "H -0.984 2.569 0.493", "H -0.716 2.908 -1.142", "H 1.015 -2.388 1.219", "H 1.314 -0.895 1.674", "H -2.301 0.625 1.356", "H 2.229 -1.562 -2.890", "H 1.448 -0.509 -3.697", "H 0.695 -1.104 0.029", "H 0.530 -0.814 -1.747", "H 0.942 0.076 3.658", "H 1.619 1.063 2.683"]}, "notes_on_the_results": {"doubts": ["Another path's highest level is nearly as low, and its barrier differs by over 10 kJ/mol. Which of the two is taken is uncertain."]}, "run_times": ["search by a learned potential (OrbMol-v2) plus a model of solvation, 2 runs (13 to 22 atoms): 310 to 905 s each on 16 vCPUs (AMD EPYC).", "convergence of saddles, with the descents to their ends, by B3LYP-D4 in C-PCM water, in PySCF, 10 runs (22 atoms): 213 to 665 s each on 8 vCPUs (AMD EPYC, Intel Xeon).", "relaxation of the lowest candidates by B3LYP-D4 in C-PCM water, in PySCF, 9 runs (22 atoms): 30 to 575 s each on 8 vCPUs (AMD EPYC).", "vibrations by B3LYP-D4 in C-PCM water, in PySCF, 16 runs (22 atoms): 258 to 515 s each on 16 vCPUs (AMD EPYC, Intel Xeon).", "def2-TZVPD single points in PySCF, in four functionals in SMD water, and in ωB97M-V also in C-PCM and a vacuum, 23 runs (3 to 22 atoms): 14 to 612 s each on 4 vCPUs (AMD EPYC, Intel Xeon).", "search by a learned potential (OrbMol-v2) plus a model of solvation, 4 runs (3 to 9 atoms): 10 to 204 s each on 4 vCPUs (AMD EPYC).", "relaxation of the lowest candidates by B3LYP-D4 in C-PCM water, in PySCF, 5 runs (3 to 13 atoms): 17 to 107 s each on 4 vCPUs (AMD EPYC, Intel Xeon).", "vibrations by B3LYP-D4 in C-PCM water, in PySCF, 5 runs (3 to 13 atoms): 7 to 149 s each on 4 vCPUs (AMD EPYC, Intel Xeon)."]}